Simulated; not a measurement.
{"formula": "FrMgFeF6", "space_group": "Imma", "property": "refractive index and optical absorption", "method": {"name": "r²SCAN+U by independent particles, moved to HSE06's gap, without excitons, local fields, phonons or spin–orbit coupling", "program": "dft", "known_error": "We have no test on magnets, and in our tests on 54 other crystals with direct gaps over 1.2 eV, it missed the refractive index measured below the gap by 3% on average."}, "notes": ["In a magnet one shift for all transitions is crude, and those within an ion's own shell, which colour many such crystals, are missing.", "The onsets share the error of HSE06's gap. In our tests on 44 magnetic insulators of 3d metals, HSE06 missed the measured gap, mostly an edge of absorption, by 0.7 eV on average, and was usually too wide.", "Coordinates of k are in the reciprocal axes of the conventional cell.", "The remaining notes are on the crystal's structure and ground state.", "Nearly all the compounds of Fr from which the hull is built are copies of like elements' compounds, so a missing competing phase is likelier than usual.", "In our tests on five chlorides and bromides, the gap in r²SCAN with a U was up to 1.5 eV too narrow. We have tested no fluoride, whose gap may be several eV too narrow.", "r²SCAN+U can choose the wrong magnetic order, or give one to a crystal that really has none."], "caution": "Some of these results are doubtful; see the notes after them.", "values": {"refractive_index_at_long_wavelengths": 1.52, "electronic_permittivity": 2.3, "refractive_index_at_589_nm": 1.53, "refractive_index_at_589_nm_by_polarisation": {"along a": 1.53, "along b": 1.52, "along c": 1.53}, "birefringence_at_long_wavelengths": 0.008, "birefringence_at_589_nm": 0.009, "abbe_number": 57, "onset_of_direct_absorption_at_1_per_μm_eV": 5.58, "onset_above_band_gap_eV": 0.42, "onset_of_direct_absorption_at_10_per_μm_eV": 5.71, "direct_absorption_at_589_nm_per_μm": 0, "efficiency_of_an_ideal_solar_cell_0.5_μm_thick_by_direct_absorption_percent": 0.0}, "structure": {"cell": {"a": 7.296, "b": 7.405, "c": 10.393}, "sites": [["Fr", "4e", 0, 0.25, 0.615], ["Mg", "4c", 0.25, 0.25, 0.25], ["Fe", "4a", 0, 0, 0], ["F", "4e", 0, 0.25, 0.3149], ["F", "4e", 0, 0.25, 0.9345], ["F", "16j", 0.1885, 0.0572, 0.1221]], "relaxed_in": "r²SCAN+U (U = 2.5 eV on Fe)", "starting_structure": "a guess, made by putting other elements into another crystal's structure, with its cell estimated from like compounds, by learned potentials and a fit to DFT's volumes"}, "ground_state": {"method": "r²SCAN+U", "program": "dft", "energy_above_hull_meV_per_atom": 0, "magnetic_order": "antiferromagnetic"}, "notes_on_the_results": {"notes": ["Every transition is moved up by 1.36 eV, which makes the least direct gap 5.17 eV, as in HSE06. That is also its band gap.", "The transition across r²SCAN+U's least direct gap, at the zone-boundary point k = (0.5, 0.5, 0), is forbidden or nearly so: its Kane energy 2|p|²/m is under 0.01 eV. No transition at that point up to 3.0 eV higher has a mean Kane energy of 1 eV.", "Direct absorption that is under 1 per μm, but can still matter in a thick piece, begins at the least direct gap of 5.17 eV.", "Some polarisation reaches 1 per μm at 5.22 eV, but from 5.35 to 5.56 eV none does, and only at 5.63 eV do they all. By axis, it is first reached at 5.60 eV along a, 5.57 eV along b and 5.22 eV along c. In between, the strongest absorption falls back to 0.00 per μm, at 5.48 eV.", "Up to 12 eV, the mean ε₂, smoothed by 0.1 eV, has peaks of 0.54 at 5.8 eV, 1.3 at 6.6 eV, 0.77 at 7.8 eV and 0.92 at 9.2 eV.", "A weaker band lies below the main absorption, and the onset at 1 per μm may be either's."]}, "run_times": {"this_property": ["HSE06 single point with band energies (18 atoms, 3×3×3 k-mesh, bands at 5 k-points, spin-polarised): 50 s on 32 vCPUs (Intel Xeon).", "r²SCAN+U single point with independent-particle optics, 2 runs (18 atoms, 5×5×5 k-mesh, spin-polarised): 51 s (1 k-point for the optics, 43 empty bands) and 7.9 min (69 empty bands, k·p interpolation between the k-points) on 16 vCPUs (Intel Xeon).", "Together these used 2.8 vCPU-hours."]}}